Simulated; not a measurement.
{"formula": "V6Mo5Mn", "space_group": "Immm", "property": "magnetic ground state among collinear orders", "method": {"name": "r²SCAN", "program": "dft", "known_error": "On metals of V to Ni other than oxides and halides in our tests, it told rightly whether a magnet has a net moment or is an antiferromagnet in 82 of 96, made strong magnets' net moments 14% too large on average, and gave moments to 13 of 22 that have no magnetic order. Its competing phases and elements may have used any of our builds. Put on one zero, their energies agreed within 0.13 meV per atom in nine of ten, but about one magnetic run in fifty ended in another state."}, "notes": ["The moments are spins alone, and a site's is that within a sphere whose radius is about 0.4 of its atom's shortest bond.", "A label such as V1 counts that element's sites, in the structure's order.", "Plain r²SCAN's moments in the antiferromagnetic metals that we tested were about right where the measured ones are large, but 1 to 2 μB too high where those are about 2 μB or less. Plain r²SCAN also gives moments, small or large, to many metals that have no magnetic order."], "caution": "Some of these results are doubtful; see the notes after them.", "values": {"magnetic_order": "antiferromagnetic", "kind_of_order_is_decided_in_this_method": true, "net_moment_μB_per_formula_unit": 0.0, "site_moments_μB": {"V1": [0.79, -0.79], "V2": [0.35, -0.35], "Mo1": [0.3, -0.3], "Mo2": [0.14, -0.14], "Mo3": [0.19, -0.19], "Mn": [2.73, -2.73]}, "list_of_orders": [{"order": "the ground state's order (spins opposed in none of the Mn–Mn pairs at 4.29 Å and 2/3 at 7.45 Å)", "energy_meV_per_magnetic_atom": -25}, {"order": "parallel spins on Mn with V1 and V2 opposed", "energy_meV_per_magnetic_atom": 0}, {"order": "spins opposed in all of the Mn–Mn pairs at 4.29 Å and 2/3 at 7.45 Å", "energy_meV_per_magnetic_atom": 11.4}, {"order": "spins opposed in all of the Mn–Mn pairs at 4.29 Å and 1/3 at 7.45 Å", "energy_meV_per_magnetic_atom": 24}]}, "structure": {"cell": {"a": 4.267, "b": 6.087, "c": 13.032}, "sites": [["V", "4g", 0, 0.2487, 0], ["V", "8l", 0, 0.2511, 0.3329], ["Mo", "2b", 0, 0.5, 0.5], ["Mo", "4i", 0, 0, 0.1676], ["Mo", "4j", 0.5, 0, 0.3369], ["Mn", "2c", 0.5, 0.5, 0]], "relaxed_in": "r²SCAN", "starting_structure": "a calculated one from the Alexandria database"}, "ground_state": {"method": "r²SCAN", "program": "dft", "energy_above_hull_meV_per_atom": 26}, "notes_on_the_results": {"notes": ["By their coarse meshes of k-points, the list's energies can be several meV off.", "Spins are opposed in all of the Mn–V1 pairs at 2.63 Å and in none of the V1–V1 pairs at 3.03 Å. The spins form alternating (100) layers, 2.1 Å apart.", "This is the lowest state found from 41 collinear starts. The list's distances and energies, per magnetic atom, are from rougher runs with fewer k-points, on the structure relaxed from parallel spins. With the two compared states relaxed and with the full k-points, this state lies 31 meV per magnetic atom below the state whose large Mn spins are parallel. The list leaves out the state without moments, which lies at +57. The atoms that count as magnetic here are 1/3 of the V and all of the Mn."]}}